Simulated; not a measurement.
{"formula": "Sc6Pt5Ga", "space_group": "P2/m", "property": "electric field gradients and quadrupole couplings", "method": {"name": "r²SCAN", "program": "dft", "known_error": "In our tests on 74 crystals, 83 quadrupole couplings of various elements lay typically 10% from the measured ones, and within 25% four times in five, though small ones can be far off."}, "notes": ["Spin–orbit coupling is left out, which can move the gradients at and beside Pt. In our tests it moved some heavy elements' by next to nothing, and Bi's in Bi₂Se₃ by over half."], "caution": "Some of these results are doubtful; see the notes after them.", "values": {"sites": null}, "structure": {"cell": {"a": 4.648, "b": 6.549, "c": 7.432, "beta": 107.99}, "sites": [["Sc", "2i", 0, 0.2403, 0], ["Sc", "4o", 0.3292, 0.2519, 0.6611], ["Pt", "1d", 0.5, 0, 0], ["Pt", "2m", 0.1735, 0, 0.345], ["Pt", "2n", 0.1523, 0.5, 0.2964], ["Ga", "1e", 0.5, 0.5, 0]], "relaxed_in": "r²SCAN", "starting_structure": "a calculated one from the Alexandria database"}, "ground_state": {"method": "r²SCAN", "program": "dft", "energy_above_hull_meV_per_atom": 24, "magnetic_order": "none"}, "notes_on_the_results": {"notes": ["The gradients are for atoms at rest. Vzz is the tensor's principal value of largest size, in 10²¹ V/m², and η its asymmetry. A site's number counts its element's sites in the structure's order. None is given as a value, since a gradient at Pt didn't settle.", "At Pt1, Vzz = +9.47 along a and η = 0.91. A coarser mesh of k-points changes it by 15%.", "The gradient at Pt2 didn't settle, since its Vzz of about −2.04 changes by 1.34 on a coarser mesh of k-points.", "At Pt3, Vzz = −9.49 along a and η = 0.19. A coarser mesh of k-points changes it by 7%.", "By Löwdin's projections, Pt1's d orbitals hold 9.02 electrons, and dxy + dx²−y² − (dxz + dyz)/2 − dz² is +0.01, with z along the axis of Vzz; Pt3's d orbitals hold 9.02 electrons, and dxy + dx²−y² − (dxz + dyz)/2 − dz² is 0.00, with z along the axis of Vzz. These counts move charge from anions to cations, so they compare only between sites with like neighbours, and to about 0.03 electron. A positive imbalance makes Vzz more positive, but uneven p orbitals, which aren't counted, often outweigh it.", "Vzz at other sites: Sc1 +1.34 (with η = 0.91, so of unsure sign), Sc2 +1.40, Ga −2.51.", "At another element's site that isn't called unsure, a coarser mesh of k-points may change the gradient by up to a quarter, or by 0.04 × 10²¹ V/m² where it is small.", "The remaining notes are on the crystal's structure and ground state.", "The crystal's structure is within 0.1 Å of space group Cmmm."]}, "run_times": {"this_property": ["r²SCAN single point with electric field gradients, 2 runs (12 atoms, 800 eV cutoff): 40 s (400 k-points) and 78 s (900 k-points) on 16 vCPUs (AMD EPYC).", "r²SCAN single point (12 atoms, 400 k-points): 17 s on 16 vCPUs (AMD EPYC).", "Together these used 36 vCPU-minutes."]}}